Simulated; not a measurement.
{"step": "Ru(Me-amd)2(CO)* → Ru(Me-amd)(CO)* + Me-amd*", "abbreviations": {"Me-amd": "N,N'-dimethylacetamidinate, C4H9N2"}, "face": "CsCl-type RuSi(110)", "about": "Part of a network of reactions for the thermal atomic layer deposition of RuSi on itself. The slab was cut from the crystal at rev-vdW-DF2's lattice (a = 2.931 Å), and is 6.3 Å thick, with its lowest 50% of atoms held and Ru and Si outermost. In rev-vdW-DF2 it had the lowest surface energy of 8 endings of 5 low-index faces that aren't polar, each in its smallest cell, at chemical potentials midway between those of the film's equilibria with its two neighbouring solids. In rev-vdW-DF2's tests of this slab with Cl, CO and an adatom, a finer k-mesh than the energies' moved an energy of adsorption by up to 0.03 eV (1.5%), a wider cell (where the site was the same) by 0.02 eV (1.1%), and more held layers by 0.04 eV (2.2%), where the percentages are of those energies' mean size. The film is taken to be this form of the crystal, though it may grow in another, or be amorphous.", "method": "Plane-wave PAW DFT in our DFT code. rev-vdW-DF2 made the structures and vibrations, from starts that learned potentials proposed, and r²SCAN+rVV10, optB88-vdW and RPBE are single points on those structures. optB88-vdW is close kin to rev-vdW-DF2, so their agreement shows little, and RPBE has no dispersion, so it binds large fragments too weakly. A star marks what is adsorbed. Each fragment is alone in its cell on a clean face, where a film that grows is crowded and rough. Energies are electronic, with no zero-point energy unless they say so. The slab is Ru56Si56, with its lowest 56 atoms held, in a cell of 1.70 nm² by 25 Å, with a dipole correction. Its k-mesh is 2×2 shifted for structures and 3×3 for energies, which are extrapolated from a Gaussian smearing of 0.2 eV. Each energy had a search for lower electronic states. rev-vdW-DF2's also tested for a magnet, and the other methods have spin only where it found one. Wavenumbers are with the slab held still, so by the reduced mass the stretch of a bond to one of its atoms is too low, by up to about half where that atom is much the lighter. Reactants and products are each at their lowest found, and apart, from runs that aren't among those timed here. Atoms count as bonded within 1.22 times the sum of their covalent radii plus 0.1 Å, and hollows of different stacking aren't told apart.", "search": "The learned potential PET-MAD began 32 scans, and refined the lowest, which it also tried at 24 other places. Another learned potential climbed from 32 copies of the lowest tops. DFT tried 2 of the lowest paths, and a lower one may exist. Moves between sites and conformers are taken to be faster than the step. One calculator jumped between all these structures, which is the likely cause of any warning on its trajectory's energy.", "known_errors": ["Against 15 barriers of small molecules on Ru, Rh, Ir and NiAl, derived from measurements (three are those of functionals that match molecular beams, one of them RPBE), the mean absolute error was 0.41 eV (46% of the mean size) in rev-vdW-DF2, 0.50 (55%) in r²SCAN+rVV10, 0.35 (39%) in optB88-vdW and 0.16 (18%) in RPBE. On average rev-vdW-DF2 put the 7 from the gas 0.56 eV (77%) too low, the 5 splittings on the surface 0.29 eV (31%) too low and the 3 recombinations 0.28 eV (22%) too high. In rev-vdW-DF2, 29 differences between them of over 0.2 eV (0.87 on average) were 58% off, and 86% had the right sign. So rev-vdW-DF2 missed our pass mark (0.2 eV and 25%, with differences under 50% off and 85% right in sign). RPBE met it. Trends between faces are barely tested. No measured case had a halogen, a precursor or a large ligand, or was on Mo or a silicide.", "In all 26 whole reactions that were checked against tabulated enthalpies (of metal halides, carbonyls and RuO₄), all four methods put the way from the gaseous precursor to the film too far uphill, by a mean 1.6 to 1.9 eV a molecule (47% to 57% of the mean size). Their spread doesn't show this error, and how it's shared among the steps is unknown.", "A random 162 steps were searched again on PET-MAD alone, about three times as hard and from another seed. In rev-vdW-DF2 its top was over 0.1 eV lower (about 14% of a typical barrier) in 24, and that much higher in 11. Only 10 of the lower ones were converged saddles that lead to the products, and those were at most 0.5 eV lower.", "As a test of the program alone, VASP made r²SCAN+rVV10 single points on the same structures for 1099 steps of smaller fragments without spin. Its barriers differed from our DFT code's by a mean 0.004 eV (0.6% of their mean size), and by at most 0.03."], "outcome": "The top is a saddle that was converged on DFT's forces, with a negative curvature along its mode. DFT relaxations from its two sides gave the structures before and after it. Those could stop at 0.05 eV/Å, so either may be a shelf and no true minimum.", "top_above_the_reactants_eV": {"rev-vdW-DF2": 0.62, "r²SCAN+rVV10": 0.65, "optB88-vdW": 0.55, "RPBE": 0.52, "range": "0.13 eV, 22% of their mean size (0.10 eV without RPBE)"}, "reaction_energy_eV": {"rev-vdW-DF2": -0.18, "r²SCAN+rVV10": -0.27, "optB88-vdW": -0.16, "RPBE": -0.59, "range": "0.43 eV, 143% of their mean size (0.11 eV without RPBE)", "signs": "agree"}, "rates": {"about": "By transition-state theory, at kT/h over the highest in free energy of the top and the two sides, with no tunnelling, diffusion or count of equivalent paths. Where two fragments meet, a constant is per site, and is to be multiplied by both coverages. The adsorbate's atoms vibrate harmonically on a rigid slab, with imaginary modes and those under 50 cm⁻¹ raised to that, which understates the entropy of what is loosely bound.", "°C": [200, 300, 400], "forward": {"rev-vdW-DF2_zero_point_change_to_the_top_eV": -0.02, "rev-vdW-DF2_prefactor_over_the_top_at_300_°C_per_s": "9.6e+12", "log10_rate_constant_per_s": {"rev-vdW-DF2": [6.6, 7.8, 8.6], "r²SCAN+rVV10": [6.2, 7.4, 8.3], "optB88-vdW": [7.3, 8.3, 9.0], "RPBE": [7.6, 8.6, 9.3], "range": [1.4, 1.2, 1.0], "range_without_RPBE": [1.1, 0.9, 0.7]}}, "backward": {"rev-vdW-DF2_zero_point_change_to_the_top_eV": 0.02, "rev-vdW-DF2_prefactor_over_the_top_at_300_°C_per_s": "2.2e+11", "log10_rate_constant_per_s": {"rev-vdW-DF2": [2.7, 4.2, 5.2], "r²SCAN+rVV10": [1.4, 3.1, 4.3], "optB88-vdW": [3.6, 4.9, 5.9], "RPBE": [-0.6, 1.4, 2.9], "range": [4.2, 3.5, 3.0], "range_without_RPBE": [2.2, 1.8, 1.6]}}}, "in_rev-vdW-DF2": {"apart": {"Ru(Me-amd)2(CO)*": "Ru to 2 Ru and 2 Si; N to 1 Ru (×4)", "Ru(Me-amd)(CO)*": "Ru to 2 Ru and 2 Si; N to 1 Ru (×2)", "Me-amd*": "N to 1 Ru (×2)"}, "along_the_path": {"before": {"eV_against_the_top_on_the_structures_mesh": -0.6, "parting_Ru1–N21_Å": 2.14, "bonded": "Ru to 2 Ru and 2 Si; N to 1 Ru (×4)"}, "top": {"eV_against_the_top_on_the_structures_mesh": 0.0, "parting_Ru1–N21_Å": 2.94, "bonded": "Ru to 2 Ru and 2 Si; N to 1 Ru (×4)"}, "after": {"eV_against_the_top_on_the_structures_mesh": -0.9, "parting_Ru1–N21_Å": 4.7, "bonded": "Ru to 2 Ru and 2 Si; N to 1 Ru (×3); N to 1 Si"}}, "at_the_top": {"bonds_to_the_slab_Å": {"Ru1–Si(s)": [2.26, 2.46], "Ru1–Ru(s)": [2.67, 2.96], "N6–Ru(s)": [2.15], "N12–Ru(s)": [2.17], "N21–Ru(s)": [2.14], "N27–Ru(s)": [2.1]}, "own_bonds_Å": {"C2–N6": 1.47, "N6–C7": 1.31, "C7–C8": 1.51, "Ru1–N12": 2.09, "C7–N12": 1.41, "N12–C13": 1.48, "C17–N21": 1.47, "N21–C22": 1.35, "C22–C23": 1.51, "C22–N27": 1.34, "N27–C28": 1.47, "Ru1–C32": 1.88, "C32–O33": 1.17}, "bader_charge_e": -1.05, "bader_charges_e": {"Ru1": -0.04, "C2": 0.31, "N6": -1.08, "C7": 0.92, "C8": 0.02, "N12": -0.99, "C13": 0.3, "C17": 0.31, "N21": -1.06, "C22": 0.99, "C23": 0.02, "N27": -1.08, "C28": 0.32, "C32": 0.81, "O33": -1.14}, "work_function_eV": {"clean": 5.13, "with_it": 3.99}, "d_band_centre_of_the_bonded_atoms_when_clean_eV": -1.32, "largest_move_of_a_slab_atom_Å": 0.5, "wavenumbers_cm-1": "71i 54 62 72 88 100 110 111 121 130 146 165 175 180 189 203 219 226 235 236 254 270 272 289 294 312 371 379 403 416 453 468 474 486 521 529 554 568 612 614 787 806 949 961 989 999 1002 1016 1065 1068 1078 1079 1089 1096 1098 1122 1125 1130 1241 1340 1348 1354 1361 1372 1392 1396 1405 1407 1413 1422 1428 1434 1435 1439 1444 1451 1460 1468 1475 1501 1877 2882 2889 2906 2912 2941 2950 2953 2975 2985 2992 2997 2999 3009 3021 3030 3035 3074 3096", "structure_Å": "Ru1 0.00 0.00 1.69; C2 -2.38 -3.80 2.88; H3 -2.94 -4.50 2.24; H4 -2.00 -4.35 3.75; H5 -3.10 -3.03 3.22; N6 -1.30 -3.19 2.09; C7 -0.38 -2.53 2.76; C8 -0.46 -2.43 4.26; H9 0.13 -1.59 4.64; H10 -0.10 -3.35 4.75; H11 -1.50 -2.27 4.58; N12 0.72 -1.92 2.12; C13 1.98 -2.03 2.88; H14 1.89 -1.67 3.92; H15 2.32 -3.08 2.89; H16 2.74 -1.41 2.39; C17 -1.57 3.10 2.79; H18 -0.59 3.32 2.37; H19 -1.44 2.92 3.86; H20 -2.21 3.99 2.65; N21 -2.16 1.96 2.07; C22 -3.13 1.27 2.70; C23 -3.39 1.56 4.16; H24 -2.51 1.31 4.77; H25 -3.59 2.64 4.30; H26 -4.25 1.02 4.55; N27 -3.86 0.35 2.06; C28 -4.82 -0.44 2.84; H29 -5.20 -1.26 2.23; H30 -5.70 0.16 3.15; H31 -4.35 -0.88 3.74; C32 0.24 0.86 3.34; O33 0.50 1.30 4.40; Si(s) -1.56 -0.77 -0.05; Si(s) 1.17 1.24 0.20; Ru(s) 0.91 -1.82 -0.04; Ru(s) -1.63 1.81 0.00; Ru(s) -1.54 -3.30 -0.05; Ru(s) -3.92 0.08 -0.03"}}, "notes": ["Whatever has over nine atoms other than H is in a wider cell than the rest. Each energy is taken against its own cell's clean slab."], "run_times": ["a search for a fragment's poses with the learned potential PET-MAD (145 atoms): 1,674 s on 16 vCPUs (Intel Xeon).", "a search for a step's saddles with the learned potential PET-MAD (145 atoms): 1,766 s on 16 vCPUs (Intel Xeon).", "rev-vdW-DF2 search for a saddle and its ends in our DFT code, with the learned potential PET-MAD choosing the steps (145 atoms): 1,392 s on 16 vCPUs (AMD EPYC).", "rev-vdW-DF2 relaxation of a slab in our DFT code (112 atoms): 51 s on 16 vCPUs (AMD EPYC).", "rev-vdW-DF2 single point on a slab in our DFT code, with a search for lower electronic states, 3 runs (112 to 145 atoms): 32 to 967 s each on 16 vCPUs (AMD EPYC, Intel Xeon).", "r²SCAN+rVV10 single point on a slab in our DFT code, with a search for lower electronic states, 2 runs (112 to 145 atoms): 232 to 344 s each on 16 vCPUs (AMD EPYC).", "optB88-vdW single point on a slab in our DFT code, with a search for lower electronic states, 2 runs (112 to 145 atoms): 64 to 83 s each on 16 vCPUs (AMD EPYC).", "RPBE single point on a slab in our DFT code, with a search for lower electronic states, 2 runs (112 to 145 atoms): 51 to 226 s each on 16 vCPUs (AMD EPYC, Intel Xeon).", "searches for saddles and their ends with a learned potential, and not DFT (145 atoms): 38 s on one shared H100.", "rev-vdW-DF2 force constants of an adsorbate by finite differences in our DFT code, 6 runs (145 atoms): 784 to 1,652 s each on 16 vCPUs (AMD EPYC, Intel Xeon)."]}